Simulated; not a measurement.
{"formula": "CaAuBi", "space_group": "P6_3mc", "property": "orbital make-up of the electronic states", "method": {"name": "r²SCAN+rVV10, with Löwdin's projections of the states", "program": "our DFT code", "known_error": "In our tests on 61 crystals, our DFT code and VASP agreed within 0.05 eV on a centre and 1 point on a share nine times in ten, but another choice of orbitals often changes a share by 10 to 60% of itself, and typically moves a centre by 0.1 eV, or by 0.3 for an early metal's d and 0.7 for a metal's p."}, "notes": ["Our DFT code projects the states on free atoms' orbitals, made orthogonal by Löwdin's method, and our own script averages over energy, so counts and shares are approximate.", "A shell's centre is the mean energy of the middle 80% of its filled states, over all its element's atoms, and its marks are the means around their 10% and 90% points. Its count includes its share of the bonds, so a formally empty shell has one too.", "Energies are from the Fermi level, and states are counted down to −12 eV, or −17 for Bi 6s and Bi 6p. A shell may have gaps between its marks, so its centre is a mean and needn't be a level. Weight in a distant band can pull a mark far out, and the centre too.", "Densities of states are of both spins, and are converged to about 5%, except beside narrow peaks and in dips. Those at the Fermi level are averaged over about 0.1 eV, so beside a steep edge they take in its tail.", "The rest of the states lies in shells that aren't named, such as most elements' outer s, or in no orbital, as between the atoms. Most metals' empty p shells aren't projected on, so their neighbours' counts and shares take in part of that weight.", "The empty d shell of Ca is projected on for the shares, and not for the counts.", "The d shell of Ca is wide enough to take in part of the neighbours' states, so its weight at the Fermi level can be too high.", "These states are calculated without spin–orbit coupling, which would split Au 5d and Bi 6p.", "The remaining notes are on the crystal's structure and ground state.", "A real form can lie above another if it is made at high pressure or temperature. DFT can also misrank two forms, as r²SCAN puts rutile above anatase, and hcp Co above bcc."], "structure": {"cell": {"a": 4.783, "c": 7.773}, "sites": [["Ca", "2a", 0, 0, 0], ["Au", "2b", "1/3", "2/3", 0.1755], ["Bi", "2b", "1/3", "2/3", 0.7786]], "relaxed_in": "r²SCAN+rVV10", "starting_structure": "a calculated one from the Materials Project"}, "values": {"filled_shells": {"Au 5d": {"electrons_per_atom": 9.7, "centre_eV": -5.28, "lower_mark_eV": -6.0, "upper_mark_eV": -4.1}, "Bi 6s": {"electrons_per_atom": 1.8, "centre_eV": -11.88, "lower_mark_eV": -12.3, "upper_mark_eV": -7.3}, "Bi 6p": {"electrons_per_atom": 4.3, "centre_eV": -3.35, "lower_mark_eV": -6.2, "upper_mark_eV": -1.3}}, "states_at_the_fermi_level_per_eV_per_atom": 0.046, "mean_states_per_eV_per_atom_in_ranges_from_the_fermi_level": {"−1.5 to 0 eV": 0.18, "−0.3 to 0 eV": 0.051, "0 to 0.3 eV": 0.11, "0 to 1.5 eV": 0.48}, "shares_at_the_fermi_level_percent": {"Bi 6p": 49, "Ca 3d": 16, "Au 5d": 9, "Bi 6s": 4, "the rest": 23}, "states_at_the_fermi_level_per_eV_per_atom_of_its_element": {"Ca 3d": 0.022, "Au 5d": 0.012, "Bi 6s": 0.006, "Bi 6p": 0.068}}, "ground_state": {"method": "r²SCAN+rVV10", "program": "our DFT code", "energy_above_hull_meV_per_atom": 38, "magnetic_order": "none"}, "notes_on_the_results": {"notes": ["Within 1.5 eV of the Fermi level the density of states, per eV and atom and averaged over about 0.1 eV, is highest (0.72) at +0.95 eV. Within 1.5 eV of the Fermi level it is lowest (0.040) at −0.05 eV.", "The remaining notes are on the crystal's structure and ground state.", "The crystal lies 38 meV per atom above another structure of this formula, a measured one (COD 1510599) in space group F-43m."]}, "run_times": {"this_property": ["Our DFT code, r²SCAN+rVV10 single point with density of states, 2 runs (6 atoms, 405 k-points, 2,304-point k-mesh for the density of states): 11 to 16 s each on 16 vCPUs (AMD EPYC).", "Of these, the runs added for the analysis of the shells (methods run: r²SCAN+rVV10) used 4.3 vCPU-minutes.", "Of these, the runs added for the analysis of the Fermi level (methods run: r²SCAN+rVV10) used 2.9 vCPU-minutes.", "A calculation may also rest on runs that weren't added for it."]}}